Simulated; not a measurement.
{"formula": "Pd2Pt5Ga", "space_group": "Pbam", "property": "electric field gradients and quadrupole couplings", "method": {"name": "r²SCAN", "program": "our DFT code", "known_error": "These runs use's own PAW data, which differ from the ground state's."}, "notes": ["The gradients are for atoms at rest. Vzz is the tensor's principal value of largest size. A coupling is the size of eQVzz/h, for the isotope's tabulated quadrupole moment Q (Stone, IAEA, INDC(NDS)-0833, 2021). A site's number counts its element's sites in the structure's order.", "Spin–orbit coupling is left out, which can move the gradients at and beside Pt. In our tests it moved some heavy elements' by next to nothing, and Bi's in Bi₂Se₃ by over half."], "caution": "Some of these results are doubtful; see the notes after them.", "structure": {"cell": {"a": 5.5, "b": 10.987, "c": 3.978}, "sites": [["Pd", "4g", 0.22, 0.385, 0], ["Pt", "2b", 0, 0, 0.5], ["Pt", "4g", 0.2224, 0.1312, 0], ["Pt", "4h", 0.0263, 0.7444, 0.5], ["Ga", "2d", 0, 0.5, 0.5]], "relaxed_in": "r²SCAN", "starting_structure": "a calculated one from the Alexandria database"}, "values": {"sites": {"Pd": {"Vzz_1e21_V_per_m2": 2.34, "asymmetry": 0.99, "isotope": "105Pd", "quadrupole_coupling_size_MHz": 37.3, "highest_NQR_line_MHz": 9.89}, "Pt1": {"Vzz_1e21_V_per_m2": -7.98, "asymmetry": 0.84, "Vzz_axis": "along c"}, "Pt2": {"Vzz_1e21_V_per_m2": -3.05, "asymmetry": 0.63, "Vzz_axis": "at 43° to its shortest bond (to Pd)"}, "Pt3": {"Vzz_1e21_V_per_m2": -1.36, "asymmetry": 0.78, "Vzz_axis": "along c"}, "Ga": {"Vzz_1e21_V_per_m2": -2.67, "asymmetry": 0.6, "isotope": "69Ga", "quadrupole_coupling_size_MHz": 11.0, "highest_NQR_line_MHz": 5.83}}}, "ground_state": {"method": "r²SCAN", "program": "our DFT code", "energy_above_hull_meV_per_atom": 12, "magnetic_order": "none"}, "notes_on_the_results": {"notes": ["At Pt3, a coarser mesh of k-points changes the gradient by 13%.", "By Löwdin's projections in our DFT code, Pt1's d orbitals hold 8.99 electrons, and dxy + dx²−y² − (dxz + dyz)/2 − dz² is +0.03, with z along the axis of Vzz; Pt2's d orbitals hold 8.97 electrons, and dxy + dx²−y² − (dxz + dyz)/2 − dz² is +0.02, with z along the axis of Vzz; Pt3's d orbitals hold 8.98 electrons, and dxy + dx²−y² − (dxz + dyz)/2 − dz² is −0.01, with z along the axis of Vzz. These counts move charge from anions to cations, so they compare only between sites with like neighbours, and to about 0.03 electron. A positive imbalance makes Vzz more positive, but uneven p orbitals, which aren't counted, often outweigh it.", "The gradient at Pd, Pt1, Pt2 and Pt3 is what is left of large parts that cancel. In our repeats of gradients over 0.3 × 10²¹ V/m² that passed our other checks, our DFT code's and VASP's sizes differed by over a quarter at 3 of 36 sites of Pd.", "At Pd and Ga, a coarser mesh of k-points may change the gradient by up to a quarter, or by 0.04 × 10²¹ V/m² where it is small.", "We haven't compared a gradient at Pt1, Pt2 and Pt3 with measurement, so the known error doesn't cover it.", "Where the asymmetry is near 1, Vzz's sign and axis say little."]}, "run_times": {"this_property": ["Our DFT code, r²SCAN single point with electric field gradients (16 atoms, 704 k-points): 2.9 min on 4 vCPUs (Intel Xeon).", "Our DFT code, r²SCAN single point with electric field gradients on a coarser k-mesh as a check (16 atoms, 378 k-points): 67 s on 4 vCPUs (Intel Xeon).", "Our DFT code, r²SCAN single point (16 atoms, 378 k-points): 25 s on 16 vCPUs (Intel Xeon).", "Together these used 23 vCPU-minutes."]}}